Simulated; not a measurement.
{"formula": "Zr5InBi3", "space_group": "P6_3/mcm", "property": "electric field gradients and quadrupole couplings", "method": {"name": "r²SCAN", "program": "dft", "known_error": "In our tests on 74 crystals, 83 quadrupole couplings of various elements lay typically 10% from the measured ones, and within 25% four times in five, though small ones can be far off."}, "notes": ["The gradients are for atoms at rest. Vzz is the tensor's principal value of largest size. A coupling is the size of eQVzz/h, for the isotope's tabulated quadrupole moment Q (Stone, IAEA, INDC(NDS)-0833, 2021, and for Bi arXiv:2503.19488). A site's number counts its element's sites in the structure's order. The gradients are calculated with harder PAW data than usual, which can change the gradients at elements other than Bi by about a tenth.", "Spin–orbit coupling is left out, which can move the gradients at and beside In and Bi. In our tests it moved some heavy elements' by next to nothing, and Bi's in Bi₂Se₃ by over half."], "caution": "Some of these results are doubtful; see the notes after them.", "structure": {"cell": {"a": 8.961, "c": 5.986}, "sites": [["Zr", "4d", "1/3", "2/3", 0], ["Zr", "6g", 0.2791, 0, 0.25], ["In", "2b", 0, 0, 0], ["Bi", "6g", 0.6156, 0, 0.25]], "relaxed_in": "r²SCAN", "starting_structure": "a calculated one from the Open Quantum Materials Database"}, "values": {"sites": {"Zr1": {"Vzz_1e21_V_per_m2": -2.96, "asymmetry": 0.0, "isotope": "91Zr", "quadrupole_coupling_size_MHz": 12.6, "highest_NQR_line_MHz": 3.78}, "Zr2": {"Vzz_1e21_V_per_m2": -2.95, "asymmetry": 0.14, "isotope": "91Zr", "quadrupole_coupling_size_MHz": 12.6, "highest_NQR_line_MHz": 3.75}, "In": {"Vzz_1e21_V_per_m2": 7.01, "asymmetry": 0.0, "isotope": "115In", "quadrupole_coupling_size_MHz": 131, "highest_NQR_line_MHz": 21.8}, "Bi": {"Vzz_1e21_V_per_m2": -5.13, "asymmetry": 0.34, "Vzz_axis": "at right angles to c", "isotope": "209Bi", "quadrupole_coupling_size_MHz": 52.4, "highest_NQR_line_MHz": 8.64}}}, "ground_state": {"method": "r²SCAN", "program": "dft", "energy_above_hull_meV_per_atom": 0, "magnetic_order": "none"}, "notes_on_the_results": {"notes": ["By Löwdin's projections, Bi's p orbital along the axis of Vzz holds 1.23 electrons, and the two across it 1.17 each on average. These counts move charge from anions to cations, so they compare only between sites with like neighbours, and to about 0.03 electron. In our tests an imbalance of under 0.2 electron followed the gradient poorly.", "At Zr1, Zr2 and In, a coarser mesh of k-points may change the gradient by up to a quarter, or by 0.04 × 10²¹ V/m² where it is small.", "The remaining notes are on the crystal's structure and ground state.", "Spin–orbit coupling takes the ground state's density of states at the Fermi level from 0.41 to 0.31 per eV per atom."]}, "run_times": {"this_property": ["r²SCAN single point with electric field gradients, 2 runs (18 atoms, 800 eV cutoff): 26 s (324 k-points) and 42 s (539 k-points) on 16 vCPUs (AMD EPYC).", "r²SCAN single point (18 atoms, 324 k-points): 19 s on 16 vCPUs (AMD EPYC).", "Together these used 23 vCPU-minutes."]}}